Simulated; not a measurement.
{"title": "Diffusion of Be through ScAl, by Al vacancies", "series": ["Be in intermetallic compounds, on a host atom's site", "Guests in ScAl, on the Al site"], "method": "Plane-wave PAW DFT in our DFT code, in a neutral periodic cell of the ideal crystal, of fixed size, at 0 K, with no zero-point energy or spin–orbit coupling. The learned potential PET-OMat-S 1.0 proposed starting structures, and gives none of the values. r²SCAN relaxed them with quicker settings: a 2×2×2 k-mesh, a smearing of 0.2 eV, coarser grids, larger cores for a host's late metals, and plane waves that fade out around 390 eV. r²SCAN's energies are single points at those structures, on a 5×5×5 mesh (interpolated from a coarser one) with that cutoff at 390 eV and a search for lower electronic and magnetic states, and are extrapolated from a smearing of 0.1 eV to none. PBEsol, RPBE and optB86b-vdW gave single points on the coarse mesh, with spin only where r²SCAN has moments and with those structures stretched to each one's own lattice, and take r²SCAN's correction for the mesh.", "search": "The potential found 7 forms and tried 29 paths between them. r²SCAN then made 8 relaxations, screened the saddles that could matter by single points, and made 2 climbing-image elastic bands, from bent starts. No saddle's vibrations were calculated. The search allows one vacancy, within 6.1 Å of the guest, and at most one host atom on a wrong site, so it leaves out clusters of vacancies. This is diffusion through the perfect lattice, while in a real film grain boundaries are often much faster.", "definitions": "The migration barrier is the highest saddle of the lowest path found on which the guest can travel without end, over the defect's lowest form. The pair has to travel as a whole, so the vacancy must also get round the guest, or leave it and come back. A binding energy is positive where the two attract. The activation energies are the highest saddle over the lone guest on its site, with and without the cost of making the vacancy, and hold at low temperature while few guests are paired. But where a vacancy costs less than the binding energy, most guests on these sites are paired in equilibrium, so the one with equilibrium vacancies counts from the pair, and equals the migration barrier. Clusters aren't allowed for. A guest that prefers another sort of site has to pay that difference too. A removed host atom goes to a reservoir at either of two limits. Each is where the host meets that pure element (hexagonal close-packed Sc; face-centred cubic Al) or, if that comes first, where the other element's vacancies cost nothing. Each method has its own limits, which are named as in r²SCAN. These are outer bounds, which ignore antisites, the host's other compounds and any that the guest would form. A relaxation volume is by how much the defect would swell a free crystal, and directions are on the conventional cell's three axes.", "known_errors": "Against measurements, the main method's activation energies with equilibrium vacancies, taken at a pure element's chemical potential or midway between the two and not at these records' narrower limits, were 51% off on average (2.25 eV, and at worst 101% too high, for Mo in MoSi₂) for 10 cases in TiC, ZrC, NbC, NiAl, MoSi₂, TiSi₂, CoSi₂ and TiN, and 9 were too high. That misses our mark for the values. The other functionals erred alike. The cell's size and the search's limits explain a part. The rest, which wasn't tested, is probably that real samples are off stoichiometry, and diffuse by clusters of defects or along boundaries. So diffusion in a real film may be many decades faster. The barrier wasn't checked apart from the other terms. In tests, a final mesh 1.6 times as dense moved 9 barriers by 0.01 eV on average (0.4% of their size, and 0.03 eV at most), and 21 vacancies' formation energies by 0.03 eV on average (1.4% of their size, and 0.13 eV at most). Cells of twice the size moved 14 barriers by 0.09 eV on average (3.0% of their size, and 0.39 eV at most), and 12 vacancies' formation energies by 0.07 eV on average (2.3% of their size, and 0.29 eV at most). VASP in our DFT code's place moved 7 barriers by 0.01 eV on average (0.3% of their size, and 0.02 eV at most), and 4 vacancies' formation energies by 0.01 eV on average (0.3% of their size, and 0.02 eV at most). The search can miss a lower path or form. Of 53 routes that a test searched again, twice as hard and with other potentials, 4 ended with a saddle or a resting form over 0.1 eV lower, and 2 with one that much higher, by up to 23% of the barrier. Binding energies are less sure in proportion. The denser mesh moved 7 of them by 0.03 eV on average (9% of their size, and 0.06 eV at most), and the larger cells moved 10 by 0.04 eV (10%, and 0.14 eV at most).", "doubts": ["Some of these results are doubtful; see the notes after them."], "host": {"name": "ScAl", "structure": "CsCl type", "space_group": "Pm-3m (221)", "r²SCAN lattice constants, Å": [3.371, 3.371, 3.371], "r²SCAN bulk modulus, GPa": 81, "supercell": "108 sites, at least 14.3 Å from their images", "formation energy, eV per atom": {"r²SCAN": -0.49, "PBEsol": -0.47, "RPBE": -0.43, "optB86b-vdW": -0.48}, "r²SCAN mean Bader charges, e": {"Sc": 1.28, "Al": -1.28}, "r²SCAN chemical potentials, in eV from the pure elements'": {"Sc-rich": {"Sc": 0.0, "Al": -0.98}, "Al-rich": {"Sc": -0.98, "Al": 0.0}}}, "values": {"migration barrier, eV": {"r²SCAN": 2.75, "PBEsol": 2.61, "RPBE": 2.42, "optB86b-vdW": 2.5}, "vacancy's formation energy, eV": {"against pure Al": {"r²SCAN": 1.44, "PBEsol": 1.51, "RPBE": 1.24, "optB86b-vdW": 1.44}, "Sc-rich": {"r²SCAN": 0.45, "PBEsol": 0.58, "RPBE": 0.38, "optB86b-vdW": 0.49}, "Al-rich": {"r²SCAN": 1.44, "PBEsol": 1.51, "RPBE": 1.24, "optB86b-vdW": 1.44}}, "activation energy with equilibrium vacancies, eV": {"Sc-rich": {"r²SCAN": 3.27, "PBEsol": 3.23, "RPBE": 2.84, "optB86b-vdW": 3.03}, "Al-rich": {"r²SCAN": 4.25, "PBEsol": 4.16, "RPBE": 3.7, "optB86b-vdW": 3.99}}, "binding energy of the lowest pair, eV": {"r²SCAN": -0.06, "PBEsol": -0.04, "RPBE": -0.05, "optB86b-vdW": -0.04}, "activation energy at a fixed concentration of vacancies, eV": {"r²SCAN": 2.82, "PBEsol": 2.65, "RPBE": 2.46, "optB86b-vdW": 2.54}, "r²SCAN binding energy of a pair 5.84 Å apart, partly with the quicker settings, eV": -0.07, "the path's highest hop that moves the guest": {"in which": "the guest moves 3.31 Å", "its top over the lowest pair, eV": {"r²SCAN": 2.56, "PBEsol": 2.48, "RPBE": 2.26, "optB86b-vdW": 2.37}}, "directions": "That barrier is for travel in all three dimensions.", "agreement": "r²SCAN, PBEsol, RPBE and optB86b-vdW put the migration barrier from 2.42 to 2.75 eV, a spread of 12% of r²SCAN's value."}, "rates": {"about": "Each is log₁₀ of a rate in s⁻¹, as ν exp(−E/kT) with that functional's energy. ν is 6.5 THz, the frequency in a sine-shaped well of the limiting hop's r²SCAN height, length and mass. That leaves out the entropy and the number of equivalent hops, which can add two or more decades, and an error of 0.1 eV is 0.75 decades at 400 °C.", "one pair's passages over the highest saddle": {"100 °C": {"r²SCAN": -24.4, "PBEsol": -22.4, "RPBE": -19.8, "optB86b-vdW": -20.9}, "400 °C": {"r²SCAN": -7.8, "PBEsol": -6.7, "RPBE": -5.3, "optB86b-vdW": -5.9}, "800 °C": {"r²SCAN": -0.1, "PBEsol": 0.6, "RPBE": 1.5, "optB86b-vdW": 1.1}}}, "the lowest form, in r²SCAN": {"form": "The guest is on a site of Al, 0.03 Å from its centre. Empty site: Al (3.3 Å from the guest).", "guest's nearest atoms' distances, Å": {"Sc": [2.79, 2.79, 2.79, 2.79, 2.85, 2.85, 2.85, 2.86], "Al": [3.36, 3.37, 3.38, 3.39, 3.41]}, "guest's Bader charge, e": -1.2, "guest's Bader volume, Å³": 21.0, "guest's moment, μB": 0.0, "relaxation volume, Å³": -10.0, "atoms around the guest (x y z from it, Å)": "Sc 1.58 -1.67 -1.57; Sc -1.58 -1.67 -1.57; Sc 1.58 -1.67 1.59; Sc -1.58 -1.67 1.59; Sc 1.64 1.66 -1.63; Sc -1.64 1.66 -1.63; Sc 1.64 1.66 1.65; Sc -1.64 1.66 1.65; Al 0.00 0.01 -3.36; Al 3.37 0.01 0.01; Al -3.38 0.01 0.01; Al 0.00 0.01 3.39; Al 0.00 3.41 0.01"}, "the highest saddle, in r²SCAN": {"on a hop in which": "an atom of Al moves 3.38 Å", "that atom's nearest atoms' distances, Å": {"Sc": [2.65, 2.65, 2.65, 2.65]}, "guest's nearest atoms' distances, Å": {"Sc": [2.82, 2.82, 2.83, 2.84, 2.84, 2.84, 2.85, 2.85], "Al": [3.26, 3.3, 3.41, 3.45, 3.45]}, "guest's Bader charge, e": -1.09, "guest's Bader volume, Å³": 20.1, "guest's moment, μB": 0.0, "relaxation volume, Å³": 2.1, "atoms around the guest (x y z from it, Å)": "Sc 1.58 1.71 -1.59; Sc 1.58 -1.71 -1.60; Sc -1.75 1.62 -1.54; Sc -1.74 -1.62 -1.54; Sc 1.60 -1.78 1.53; Sc 1.60 1.77 1.54; Sc -1.54 1.58 1.81; Sc -1.54 -1.58 1.81; Al -0.06 0.00 -3.25; Al 3.30 0.00 0.00; Al -3.40 0.00 0.22; Al -0.16 3.44 0.04; Al -0.16 -3.45 0.03"}, "path": {"about": "Energies here are r²SCAN's with the quicker settings, over form A, which is the lowest with the final ones. These hops can be repeated without end, and each round advances the guest by 2.38 Å along [1 1 0] on average.", "forms": {"A": {"energy, eV": 0.0, "form": "The guest is on a site of Al, 0.03 Å from its centre. Empty site: Al (3.3 Å from the guest)."}, "B": {"energy, eV": 0.03, "form": "The guest is on a site of Al, 0.04 Å from its centre. Empty site: Al (4.7 Å from the guest)."}}, "hops": [{"from": "A", "to": "B", "in which": "an atom of Al moves 3.38 Å", "top, eV": 2.72}, {"from": "B", "to": "A", "in which": "an atom of Al moves 3.38 Å", "top, eV": 2.72}, {"from": "A", "to": "A", "in which": "the guest moves 3.31 Å", "top, eV": 2.53}]}, "notes_on_the_results": {"doubts": ["With the highest saddle the whole cell distorts (its far half by 0.10 Å), so that energy may depend much on the cell's size.", "A host atom's hop limits the path, and atoms can take wrong sites well under its top. Cycles with two host atoms on wrong sites weren't tried, so the barrier is an upper bound."]}, "run_times": ["r²SCAN relaxation of the perfect supercell, in our DFT code (108 atoms): 83 s on 16 vCPUs (AMD EPYC).", "r²SCAN single points at the full cutoff, on the fine mesh with a search for lower electronic states, and on the coarse mesh, in our DFT code, 7 runs (107 to 108 atoms): 26 to 38 s each on one H100.", "single points in PBEsol, RPBE, optB86b-vdW, in our DFT code, 4 runs (107 to 108 atoms): 11 to 20 s each on one H100.", "relaxations of a reference crystal or molecule in each functional, in our DFT code, 8 runs (1 to 2 atoms): 5 to 22 s each on 8 vCPUs (AMD EPYC, Intel Xeon).", "a search for forms and paths with the learned potential PET-OMat-S 1.0, which only proposes structures (107 atoms): 350 s on 8 vCPUs (AMD EPYC).", "a stretch of the search for the lowest path, which is many r²SCAN relaxations and elastic bands, in our DFT code (107 atoms): 56 s on one H100.", "a search for single sites' forms with the learned potential PET-OMat-S 1.0, which only proposes structures, 2 runs (107 to 108 atoms): 30 to 127 s each on 4 vCPUs (Intel Xeon).", "r²SCAN relaxations of one site, in our DFT code, 2 runs (107 to 108 atoms): 77 to 117 s each on 8 vCPUs (AMD EPYC, AMD EPYC 9755)."]}